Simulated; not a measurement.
{"formula": "FeNiRuAl", "space_group": "F-43m", "property": "orbital make-up of the electronic states", "method": {"name": "r²SCAN, with Löwdin's projections of the states", "program": "our DFT code", "known_error": "In our tests on 61 crystals, our DFT code and VASP agreed within 0.05 eV on a centre and 1 point on a share nine times in ten, but another choice of orbitals often changes a share by 10 to 60% of itself, and typically moves a centre by 0.1 eV, or by 0.3 for an early metal's d and 0.7 for a metal's p."}, "notes": ["Our DFT code projects the states on free atoms' orbitals, made orthogonal by Löwdin's method, and our own script averages over energy, so counts and shares are approximate.", "A shell's centre is the mean energy of the middle 80% of its filled states, over all its element's atoms, and its marks are the means around their 10% and 90% points. Its count includes its share of the bonds, so a formally empty shell has one too.", "Energies are from the Fermi level, and states are counted down to −12 eV, or −17 for Al 3p. A shell may have gaps between its marks, so its centre is a mean and needn't be a level. Weight in a distant band can pull a mark far out, and the centre too.", "Densities of states are of both spins, and are converged to about 5%, except beside narrow peaks and in dips. Those at the Fermi level are averaged over about 0.1 eV, so beside a steep edge they take in its tail.", "The rest of the states lies in shells that aren't named, such as most elements' outer s, or in no orbital, as between the atoms. Most metals' empty p shells aren't projected on, so their neighbours' counts and shares take in part of that weight.", "The remaining notes are on the crystal's structure and ground state.", "r²SCAN puts the magnetic metals Cr, Fe and Co too low in energy beside many of their compounds, so one that has been made can seem unstable, most of all where that element is among its competing phases.", "r²SCAN can give a metal moments that are too large, or that the real one lacks, and can choose the wrong order."], "caution": "The crystal's structure or ground state is in some doubt; see the notes after the results.", "values": {"filled_shells": {"Fe 3d": {"electrons_per_atom": 6.5, "centre_eV": -3.84, "lower_mark_eV": -5.6, "upper_mark_eV": -1.7}, "Ni 3d": {"electrons_per_atom": 8.8, "centre_eV": -2.74, "lower_mark_eV": -4.5, "upper_mark_eV": -1.5}, "Ru 4d": {"electrons_per_atom": 7.7, "centre_eV": -2.99, "lower_mark_eV": -5.5, "upper_mark_eV": -1.3}, "Al 3p": {"electrons_per_atom": 2.5, "centre_eV": -4.18, "lower_mark_eV": -6.9, "upper_mark_eV": -1.5}}, "states_at_the_fermi_level_per_eV_per_atom": 0.56, "mean_states_per_eV_per_atom_in_ranges_from_the_fermi_level": {"−1.5 to 0 eV": 0.54, "−0.3 to 0 eV": 0.31, "0 to 0.3 eV": 0.84, "0 to 1.5 eV": 0.82}, "shares_at_the_fermi_level_percent": {"Ni 3d": 36, "Fe 3d": 34, "Ru 4d": 14, "Al 3p": 8, "the rest": 8}, "states_at_the_fermi_level_per_eV_per_atom_of_its_element": {"Fe 3d": 0.76, "Ni 3d": 0.81, "Ru 4d": 0.32, "Al 3p": 0.19}}, "structure": {"cell": {"a": 5.852}, "sites": [["Fe", "4a", 0, 0, 0], ["Ni", "4c", 0.25, 0.25, 0.25], ["Ru", "4d", 0.75, 0.75, 0.75], ["Al", "4b", 0.5, 0.5, 0.5]], "relaxed_in": "r²SCAN", "starting_structure": "a calculated one from the Open Quantum Materials Database"}, "ground_state": {"method": "r²SCAN", "program": "our DFT code", "energy_above_hull_meV_per_atom": 24, "magnetic_order": "ferromagnetic"}, "notes_on_the_results": {"notes": ["Within 1.5 eV of the Fermi level the density of states, per eV and atom and averaged over about 0.1 eV, is highest (1.84) at −1.45 eV. Within 1.5 eV of the Fermi level it is lowest (0.12) at −0.50 eV.", "The remaining notes are on the crystal's structure and ground state.", "The ground state leaves out spin–orbit coupling, which is strong on Ru, and can change or remove the moments, and with them the order and any gap."]}, "run_times": {"this_property": ["Our DFT code, r²SCAN single point with density of states (4 atoms, 11×11×11 k-mesh, 19×19×19 k-mesh for the density of states, spin-polarised): 31 s on 4 vCPUs (AMD EPYC)."]}}